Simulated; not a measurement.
{"formula": "LiTl2PbBr5", "space_group": "Cmc2_1", "property": "relaxed structure and formation energy", "method": {"name": "r²SCAN+rVV10", "program": "dft"}, "notes": ["The values with spin–orbit coupling rest on a further run, with no atom moved. All the others leave it out. In our tests on four compounds of Pb, formation energies lay 0.12 eV per atom below measured enthalpies on average without the coupling, and 0.03 below with it.", "The hull is built from a list of measured and predicted phases of these elements, in the same method. Most of those were relaxed by a learned potential and then loosely by DFT, which in a few left the potential's cell as it was.", "Without spin–orbit coupling, which lowers free atoms of Tl, Pb, Bi and Po, the cohesive energy is too high.", "A label such as Tl1 counts that element's sites, in the structure's order.", "The formation energy is relative to bcc Li, hcp Tl, fcc Pb and solid Br₂.", "Our list of phases has no other structure of this formula, so none was compared.", "Without spin–orbit coupling, the gap in r²SCAN+rVV10 of a halide of Tl or Pb is typically about 10% too narrow.", "With spin–orbit coupling a gap in r²SCAN+rVV10 is usually too narrow, so it needn't be nearer the real one than the gap without."], "values": {"formation_energy_eV_per_atom": -1.156, "energy_above_hull_meV_per_atom": 17, "cohesive_energy_eV_per_atom": 3.03, "band_gap_eV": 2.58, "gap_is_direct": false, "least_direct_gap_eV": 2.64, "density_g_per_cm3": 6.05, "volume_Å3_per_atom": 31.2, "magnetic_order": "none", "formation_energy_with_spin_orbit_eV_per_atom": -1.085, "band_gap_with_spin_orbit_eV": 2.21, "least_direct_gap_with_spin_orbit_eV": 2.26, "dimensions_of_bonding": 3, "is_polar": true, "nearest_neighbours_Å": {"Li–Br": 2.46, "Pb–Br": 2.96, "Tl–Br": 3.22}, "neighbours": {"Li": "4 Br (1 at 2.46, 2 at 2.53 and 1 at 2.69 Å) [LiBr₄, with angles of 98, 102, 114 and 123°]", "Tl1": "7 Br at 3.22 to 3.65 Å [1 more Br at 4.03 Å]", "Tl2": "8 Br at 3.24 to 3.65 Å", "Pb": "6 Br at 2.96 to 3.08 Å [PbBr₆ octahedron, angles 83 to 95°]", "Br1": "1 Li at 2.46 Å and 4 Tl (2 at 3.22 and 2 at 3.24 Å)", "Br2": "1 Pb at 2.96 Å and 4 Tl (2 at 3.32 and 2 at 3.33 Å)", "Br3": "1 Li at 2.69 Å, 2 Pb at 3.06 Å and 3 Tl at 3.65 Å", "Br4": "2 Pb at 3.02 Å (95° apart) and 3 Tl (2 at 3.42 and 1 at 3.50 Å)", "Br5": "2 Li at 2.53 Å (123° apart), 1 Pb at 3.08 Å and 1 Tl at 3.45 Å"}, "shortest_distances_of_other_pairs_Å": {"Li–Pb": 3.88}, "lowest_mixture_of_other_formulas": [{"formula": "Tl3PbBr5", "space_group": "P2_12_12_1", "share_of_atoms": 0.6, "formation_energy_eV_per_atom": -1.0, "structure_is_from": "the Materials Project"}, {"formula": "LiBr", "space_group": "Fm-3m", "share_of_atoms": 0.222, "formation_energy_eV_per_atom": -1.736, "structure_is_from": "the Materials Project"}, {"formula": "TlPb2Br5", "space_group": "P2_1/c", "share_of_atoms": 0.178, "formation_energy_eV_per_atom": -1.051, "structure_is_from": "the Materials Project"}], "energy_above_that_mixture_meV_per_atom": 17}, "structure": {"cell": {"a": 4.452, "b": 18.795, "c": 13.425}, "sites": [["Li", "4a", 0, 0.0468, 0], ["Tl", "4a", 0, 0.3749, 0.1051], ["Tl", "4a", 0, 0.3978, 0.7457], ["Pb", "4a", 0, 0.2975, 0.4074], ["Br", "4a", 0, 0.0094, 0.6654], ["Br", "4a", 0, 0.1403, 0.4227], ["Br", "4a", 0, 0.183, 0.0617], ["Br", "4a", 0, 0.2116, 0.7563], ["Br", "4a", 0, 0.4614, 0.4109]], "relaxed_in": "r²SCAN+rVV10", "before_relaxation": {"source": "a calculated one from the Alexandria database", "space_group": "Cmc2_1", "cell": {"a": 4.459, "b": 19.231, "c": 14.381}, "sites": [["Li", "4a", 0, 0.0529, 0], ["Tl", "4a", 0, 0.3726, 0.1025], ["Tl", "4a", 0, 0.4067, 0.7601], ["Pb", "4a", 0, 0.2964, 0.3987], ["Br", "4a", 0, 0.0063, 0.6549], ["Br", "4a", 0, 0.1415, 0.4261], ["Br", "4a", 0, 0.1856, 0.0443], ["Br", "4a", 0, 0.2152, 0.7528], ["Br", "4a", 0, 0.4582, 0.4104]]}}, "notes_on_the_results": {"notes": ["DFT reaches this structure both by itself and after a learned potential has taken the relaxation's first steps. No distortion of lower symmetry was looked for, except any that an order of spins or orbitals brings, so the crystal may be unstable against one.", "Through its 4 Br, Li shares edges with 2 Tl and 2 Pb, and corners with 2 Li (Li–Br–Li 123°) and 5 Tl. Through its 7 Br, Tl1 shares faces with 2 Tl, edges with 4 Tl and 3 Pb, and corners with 3 Li, 4 Tl and 2 Pb. Through its 8 Br, Tl2 shares faces with 2 Tl, edges with 2 Li, 4 Tl and 3 Pb, and corners with 2 Li, 4 Tl and 3 Pb. Through its 6 Br, Pb shares edges with 2 Li, 6 Tl and 2 Pb, and corners with 5 Tl.", "No moments survive from a start with parallel spins.", "The band gap is indirect, from the zone-boundary point k = (0, 1, 0) to Γ. The least direct gap lies at Γ. Here k is in the reciprocal axes of the conventional cell."], "on_the_method": {"known_error": "On compounds with a large volume per atom in our tests, it missed measured formation enthalpies by 0.06 eV per atom and volumes by 1.7% on average. Its competing phases and elements may have used any of our builds. Put on one zero, their energies agreed within 0.13 meV per atom in nine of ten, but about one magnetic run in fifty ended in another state."}}, "run_times": {"relaxation_and_ground_state": ["The learned potential PET-MAD, first guess at the structure, which DFT may not use (18 atoms): 16 s on 4 vCPUs (AMD EPYC).", "r²SCAN+rVV10 single point, 3 runs (18 atoms, 20 k-points): from 22 s to 48 s (spin-polarised) on 4 vCPUs (Intel Xeon), summing to 1.9 min.", "r²SCAN+rVV10 relaxation, 4 runs (18 atoms): from 10 s (20 k-points, 2 steps) to 39 s (20 k-points, 9 steps) on 16 vCPUs (Intel Xeon), summing to 84 s.", "r²SCAN+rVV10 relaxation (18 atoms, 10 k-points, 5 steps): 37 s on 4 vCPUs (Intel Xeon).", "r²SCAN+rVV10 single point with band energies, 2 runs (18 atoms, 20 k-points): 19 s (bands at 24 k-points) and 31 s (bands at 54 k-points) on 16 vCPUs (Intel Xeon).", "r²SCAN+rVV10+SOC single point with band energies, 2 runs (18 atoms, 20 k-points): 14 s (bands at 10 k-points) and 44 s (with a search for the band edges over many further k-points) on 16 vCPUs.", "Together these used 63 vCPU-minutes."]}}